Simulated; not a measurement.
{"formula": "PdGe2Te4", "space_group": "R-3m", "property": "electric field gradients and quadrupole couplings", "method": {"name": "r²SCAN+rVV10", "program": "our DFT code", "known_error": "In our tests on 74 crystals, 83 quadrupole couplings of various elements lay typically 10% from the measured ones, and within 25% four times in five, though small ones can be far off."}, "notes": ["The gradients are for atoms at rest. Vzz is the tensor's principal value of largest size. A coupling is the size of eQVzz/h, for the isotope's tabulated quadrupole moment Q (Stone, IAEA, INDC(NDS)-0833, 2021). A site's number counts its element's sites in the structure's order.", "Spin–orbit coupling is left out, which can move the gradients at and beside Te. In our tests it moved some heavy elements' by next to nothing, and Bi's in Bi₂Se₃ by over half.", "The gradient at Pd is what is left of large parts that cancel. In our repeats of gradients over 0.3 × 10²¹ V/m² that passed our other checks, our DFT code's and VASP's sizes differed by over a quarter at 3 of 36 sites of Pd and 12 of 55 of Pt."], "caution": "Some of these results are doubtful; see the notes after them.", "values": {"sites": {"Pd": {"Vzz_1e21_V_per_m2": 2.52, "asymmetry": 0.0, "isotope": "105Pd", "quadrupole_coupling_size_MHz": 40.2, "highest_NQR_line_MHz": 12.1}, "Ge": {"Vzz_1e21_V_per_m2": -2.48, "asymmetry": 0.0, "Vzz_axis": "along c", "isotope": "73Ge", "quadrupole_coupling_size_MHz": 11.7, "highest_NQR_line_MHz": 1.96}, "Te1": {"Vzz_1e21_V_per_m2": -9.46, "asymmetry": 0.0}, "Te2": {"Vzz_1e21_V_per_m2": 0.9, "asymmetry": 0.0}}}, "structure": {"cell": {"a": 4.035, "c": 39.553}, "sites": [["Pd", "3a", 0, 0, 0], ["Ge", "6c", 0, 0, 0.2456], ["Te", "6c", 0, 0, 0.125], ["Te", "6c", 0, 0, 0.3686]], "relaxed_in": "r²SCAN+rVV10", "starting_structure": "a guess, made by putting other elements into another crystal's structure, and relaxing or resizing it with learned potentials"}, "ground_state": {"method": "r²SCAN+rVV10", "program": "our DFT code", "energy_above_hull_meV_per_atom": 10, "magnetic_order": "none"}, "notes_on_the_results": {"notes": ["By Löwdin's projections, Ge's p orbital along the axis of Vzz holds 0.83 electrons, and the two across it 0.76 each on average. These counts move charge from anions to cations, so they compare only between sites with like neighbours, and to about 0.03 electron. In our tests an imbalance of under 0.2 electron followed the gradient poorly.", "At Pd, Te1 and Te2, a coarser mesh of k-points may change the gradient by up to a quarter, or by 0.04 × 10²¹ V/m² where it is small."]}, "run_times": {"this_property": ["Our DFT code, r²SCAN+rVV10 single point with electric field gradients, 2 runs (7 atoms): 10 s (1,024 k-points) and 11 s (2,000 k-points) on 16 vCPUs (AMD EPYC).", "Our DFT code, r²SCAN+rVV10 single point (7 atoms, 432 k-points): 27 s on 4 vCPUs (AMD EPYC).", "Together these used 7.4 vCPU-minutes."]}}